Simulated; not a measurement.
{"formula": "Cd2TeSe", "space_group": "P-4m2", "property": "point defect", "of": {"defect": "F on Se's site"}, "method": {"name": "r²SCAN+rVV10 supercell at one k-point, searched from several starting structures in PBEsol, corrected for its size, and set against HSE06's band edges", "program": "VASP 6.6.1, with our DFT code for the band edges and the permittivity, and pydefect 0.10.1 for the correction", "known_error": "Twenty donors' levels were 0.15 eV from measured ones on average, but the seven deeper than 0.1 eV were 0.4 off and the worst 1.4; formation energies were 0.5 eV off for Schottky and Frenkel pairs, nearly all in halides, and a like calculation of neutral oxygen vacancies was 0.8 eV off."}, "notes": ["Charges from +1 to −1 were calculated, in a supercell of 48 atoms whose images lie 11.8 Å apart. There, at one mean-value k-point, away from Γ, VASP relaxed eleven defect structures with PBEsol, and then, with r²SCAN+rVV10, the best at each charge that the defect held. A relaxation stops, often at its first step in the second functional, once it is predicted to gain under 4 meV more in the first or 8 meV in the second, and that gain is counted. One that runs out of steps may have up to 50 meV left. The size correction (after Kumagai and Oba) uses a static permittivity of 10.3 to 10.4 by axis.", "F₂ is taken as no richer than at 1000 K and 1 bar, and all else is at 0 K.", "Only the nearest neighbours are listed, so longer bonds may be left out.", "The remaining notes are on the crystal's structure and ground state.", "Without spin–orbit coupling, a narrow gap in r²SCAN+rVV10 of a compound of Sb, Te, Hg or Tl can be too wide as well as too narrow.", "With spin–orbit coupling a gap in r²SCAN+rVV10 is usually too narrow, so it needn't be nearer the real one than the gap without."], "structure": {"cell": {"a": 4.47, "c": 6.284}, "sites": [["Cd", "2g", 0, 0.5, 0.2679], ["Te", "1a", 0, 0, 0], ["Se", "1c", 0.5, 0.5, 0.5]], "relaxed_in": "r²SCAN+rVV10", "starting_structure": "a calculated one from the Materials Project"}, "values": {"host_band_gap_eV": 1.35, "stable_charges": [1, -1], "transition_levels": [{"charges": "+1/-1", "above_valence_band_eV": 1.23, "below_conduction_band_eV": 0.12}], "formation_energy_with_fermi_level_at_valence_band_top_eV": {"+1": 0.2, "-1": 2.67}, "formation_energy_with_fermi_level_in_mid_gap_eV": 0.88, "growth_for_these_energies": {"favours_the_defect": "most", "chemical_potentials_from_elements_at_0_K_eV": {"F": -3.79, "Se": -1.45}, "in_equilibrium_with": ["the phases into which the crystal would decompose, in its place", "elemental Cd", "solid CdSe from the Materials Project", "solid CdF₂ from the Materials Project"]}}, "ground_state": {"method": "r²SCAN+rVV10", "program": "our DFT code", "energy_above_hull_meV_per_atom": 15, "magnetic_order": "none"}, "notes_on_the_results": {"notes": ["Aligned by the mean electrostatic potential, HSE06's valence-band top lies 0.23 eV below r²SCAN+rVV10's, and its conduction-band bottom 0.22 eV above r²SCAN+rVV10's, whose gap is 0.91 eV with the supercell's settings. These values leave out spin–orbit coupling, which narrows the ground state's gap by 0.22 eV. Unless it is said below, a deep level stays put while those edges move, so its depth changes by that edge's shift.", "The level (+1/−1) takes more than one electron at once (negative U), and there the charge 0 lies 0.11 eV higher by a hydrogen-like estimate.", "At a charge of +1, it has 3 Cd at 2.36 to 2.42 Å, where Se had 4 Cd at 2.67 Å (of which 1 Cd is now 4.14 Å away), and lies 0.7 Å off the site, and one Cd atom has moved 0.8 Å away from the defect's site. At a charge of −1, it has 3 Cd at 2.23 to 2.65 Å, where Se had 4 Cd at 2.67 Å (of which 1 Cd is now 3.25 Å away), and lies 1.2 Å off the site, and one Cd atom has moved 0.9 Å towards the defect's site.", "These energies put the crystal 15 meV per atom above its competing phases of other formulas, which is within the functional's error, so it is taken as level with them, which narrows the chemical potentials' range or fixes them."]}, "run_times": {"this_property": ["Our DFT code, r²SCAN single point, 2 runs (4 atoms): 7 s (72 k-points) and 9 s (294 k-points) on 4 vCPUs (AMD EPYC).", "Our DFT code, r²SCAN single point with band energies, 3 runs (4 atoms, 245 k-points): from 7 s (bands at 3 k-points) to 16 s (bands at 100 k-points) on 4 vCPUs (AMD EPYC), summing to 33 s.", "Our DFT code, HSE06 single point (4 atoms, 108 k-points): 19 s on 16 vCPUs (AMD EPYC).", "Our DFT code, r²SCAN DFPT Γ-point phonons, permittivity and Born charges with their ground state (4 atoms, 245 k-points, 1,296-point k-mesh for the density and further k-points of its own for the field's response): 25 s on 16 vCPUs (AMD EPYC).", "pydefect, finite-size charge corrections, 9 runs: 2 s each on 4 vCPUs (AMD EPYC), summing to 18 s.", "Its runs, timed or not, include those on the perfect crystal, and any on an element, but not those behind its hull of competing phases."]}}